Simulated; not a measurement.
{"formula": "MnGeSe3", "space_group": "R-3", "property": "magnetocrystalline anisotropy and orbital moments", "method": {"name": "r²SCAN with spin–orbit coupling, in the projected form, by second variation, summed by tetrahedra", "program": "dft", "known_error": "On 20 ferromagnetic metals in our tests, given their measured structures and orders, it had the measured easy direction for 16 and the anisotropy constant within a factor of two for 10, but another order can reverse its sign. r²SCAN has no unique form for spins that can tilt. On 60 random magnets with small cells, in the DFT code but with smearing, older PAW data and coarser k-meshes, the spin–orbit part in its multicollinear form, which we trust less, differed from the projected form's by a median of 21%, and had the other sign for 6. In the projected form, second variation came within 10% of self-consistent runs for 56 of the 58 of those that had both."}, "notes": ["The anisotropy is for 0 K, and includes the dipolar energy. We haven't tested the orbital moments against measurements.", "The remaining notes are on the crystal's structure and ground state.", "Without a U, r²SCAN+rVV10 can turn an insulating sulfide or selenide with moments into a metal, as r²SCAN did GaV₄S₈ in our tests, though most such metals had no gap in HSE06 either.", "r²SCAN+rVV10 can give a metal moments that are too large, or that the real one lacks, and can choose the wrong order."], "caution": "The crystal's structure or ground state is in some doubt; see the notes after the results.", "values": {"anisotropy_constant_MJ_per_m3": -1.94, "anisotropy_energy_meV_per_magnetic_atom": -1.4, "easy_plane_at_right_angles_to": "c", "direction_is_clear_of_the_k_point_error": true, "field_that_turns_it_out_of_the_plane_T": 12, "spin_magnetisation_T": 0.41, "orbital_moments_μB": {"spins along c": {"Mn": 0.012, "Se": 0.007}, "spins along a": {"Mn": 0.026, "Se": 0.016}}}, "structure": {"cell": {"a": 6.38, "c": 19.375}, "sites": [["Mn", "6c", 0, 0, 0.1658], ["Ge", "6c", 0, 0, 0.439], ["Se", "18f", 0.0023, 0.3638, 0.4139]], "relaxed_in": "r²SCAN+rVV10", "starting_structure": "a calculated one from the Alexandria database"}, "ground_state": {"method": "r²SCAN+rVV10", "program": "dft", "energy_above_hull_meV_per_atom": 50, "magnetic_order": "ferromagnetic"}, "notes_on_the_results": {"notes": ["Spin–orbit coupling is added to the collinear state by second variation. In r²SCAN the spin moments within atomic spheres are Mn 4.04, Se −0.07 μB.", "The spins lie in the plane at right angles to c. Along c they cost 1.38 meV per magnetic atom more, so K = −1.94 MJ/m³, to within about 0.08 from the k-points and how they are summed.", "In meV per magnetic atom, the energy along a less that along c is made of −1.22 from spin–orbit coupling in second variation with smearing, −0.12 from removing the smearing and −0.04 from the dipolar fields between the atoms (without a sample's shape). Half the change in each element's spin–orbit energy is Mn +0.05, Ge −0.03, Se −1.21. That splits what two elements cause together equally between them, and would add up to the first part if second order were exact.", "Orbital moments are means over a site's atoms, projected on orthogonalised (Löwdin) atomic orbitals, in second variation, and positive where parallel to the atom's spin.", "As a magnet it has no easy axis, and so no magnetic hardness.", "The dipolar part is summed over the spin density of the run without spin–orbit coupling. It leaves out each atom's field on itself, taking an atom to be all the points that lie nearest to it.", "In its projected form, r²SCAN sees the spin density only along the direction that is being tested, so a tilt of the spins away from that direction has no exchange field.", "The finest k-mesh has 1,568 points. The directions' energies are summed on it by tetrahedra, which have no smearing but converge more slowly with the k-mesh. The density, the spin and orbital moments and the elements' shares have a Gaussian smearing of 0.1 eV. The PAW data and the cutoff, of 528 eV, are the defaults of the DFT code.", "The remaining notes are on the crystal's structure and ground state.", "The Mn ions lie on a symmetry axis and, by a rough count from the net moment, may have their d level partly filled. Uniform strains that split it led to no clearly lower state, but no run started from a Jahn–Teller distortion that alternates from ion to ion. So r²SCAN+rVV10 could have missed a gap that needs such a distortion, or an order of the orbitals or charges."]}, "run_times": {"this_property": ["r²SCAN single point (10 atoms, 196 k-points, spin-polarised): 33 s on 4 vCPUs (Intel Xeon).", "NumPy and SciPy, dipolar sum over the spin density: 11 s on 4 vCPUs (Intel Xeon).", "r²SCAN single point with force-theorem magnetic anisotropy, continued from the converged state (10 atoms, 196 k-points, 1,568-point k-mesh for the non-self-consistent bands, spin-polarised): 6.1 min on 4 vCPUs (Intel Xeon).", "Together these used 27 vCPU-minutes."]}}